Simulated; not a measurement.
{"formula": "VMnFe6", "space_group": "Pm-3", "property": "Bader charges", "method": {"name": "r²SCAN, with Bader's analysis of the density", "program": "our DFT code", "known_error": "In our tests on over 100 crystals, our DFT code's and VASP's mean charges of an element differed by 0.01 e in the median, and by about 0.3 e at most, in perchlorates, where our DFT code's match a calculation with all the electrons."}, "notes": ["A Bader charge is not an oxidation state: in a salt it's usually smaller, and in an alloy it also counts how the atoms share the space.", "Our own script averages the atoms' charges, and gives any maximum of the density on a bond between two like atoms of a non-metal or metalloid to those atoms.", "Electrons between the atoms, as in an electride, count as an atom's unless the density has a maximum there.", "The remaining notes are on the crystal's structure and ground state.", "r²SCAN puts the magnetic metals Cr, Fe and Co too low in energy beside many of their compounds, so one that has been made can seem unstable, most of all where that element is among its competing phases.", "r²SCAN can give a metal moments that are too large, or that the real one lacks, and can choose the wrong order."], "structure": {"cell": {"a": 4.608}, "sites": [["V", "1a", 0, 0, 0], ["Mn", "1b", 0.5, 0.5, 0.5], ["Fe", "6f", 0.2509, 0, 0.5]], "relaxed_in": "r²SCAN", "starting_structure": "a calculated one from the Alexandria database"}, "values": {"mean_charges_e": {"V": 0.77, "Mn": 0.16, "Fe": -0.15}, "mean_basin_volumes_Å3": {"V": 10.6, "Mn": 12.0, "Fe": 12.5}}, "ground_state": {"method": "r²SCAN", "program": "our DFT code", "energy_above_hull_meV_per_atom": 118, "magnetic_order": "ferrimagnetic"}, "run_times": {"this_property": ["Our DFT code, r²SCAN single point with Bader charges (8 atoms, 1,024 k-points, spin-polarised): 60 s on 4 vCPUs (AMD EPYC)."]}}